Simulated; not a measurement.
{"fragment": "MoO2Cl", "formula": "MoO2Cl", "covered_by": "O*, 16 in the cell, or 11.8 a nm²", "face": "Mo₃Si(110)", "about": "Part of a network of reactions for the thermal atomic layer deposition of Mo3Si on itself. The slab was cut from the crystal at rev-vdW-DF2's lattice (a = 4.891 Å), and is 6.7 Å thick, with its lowest 44% of atoms held and Si outermost. In rev-vdW-DF2 it had the lowest surface energy of 15 endings of 5 low-index faces that aren't polar, each in its smallest cell, at chemical potentials midway between those of the film's equilibria with its two neighbouring solids. In rev-vdW-DF2's tests of this slab with Cl, CO and an adatom, a finer k-mesh than the energies' moved an energy of adsorption by up to 0.008 eV (0.5%), a wider cell (where the site was the same) by 0.005 eV (0.3%), and more held layers by 0.05 eV (3.1%), where the percentages are of those energies' mean size.", "method": "Plane-wave PAW DFT in our DFT code. rev-vdW-DF2 made the structures and vibrations, from starts that learned potentials proposed, and r²SCAN+rVV10, optB88-vdW and RPBE are single points on those structures. optB88-vdW is close kin to rev-vdW-DF2, so their agreement shows little. RPBE has no dispersion, so it binds large fragments too weakly, to the slab and to each other. A star marks what is adsorbed. Energies are electronic, with no zero-point energy unless they say so. PET-MAD ran with D3 dispersion. The slab is Mo48Si24, with its lowest 32 atoms held, in a cell of 1.35 nm² by 22.5 Å, with a dipole correction. Its k-mesh is 2×2 shifted for structures and 3×3 shifted for energies, which are extrapolated from a Gaussian smearing of 0.2 eV. Each energy had a search for lower electronic states. rev-vdW-DF2's also tested for a magnet, and the other methods have spin only where it found one. In a bond or a structure the slab's atoms are marked (s) and the layer's (l), and z is from the slab's highest atom under the layer alone. Atoms count as bonded within 1.22 times the sum of their covalent radii plus 0.1 Å, and hollows of different stacking aren't told apart. Wavenumbers are with the slab held still, so by the reduced mass the stretch of a bond to one of its atoms is too low, by up to about half where that atom is much the lighter. The layer is held still too, so the stretch of a heavy atom's bond to one of its light atoms can be several times too low. The layer's copies are spectators, and whatever the equation names is added to them. Every structure has that same count, which stay whole on the slab but are arranged anew, and its energy is taken against the layer alone, as its own search arranged it, which needn't be the lowest way. What is added can squeeze the spectators into the rest of a small cell, which can cost more than on a wide face at this coverage. Only a metal atom that is added, bare or in a complex, may bond to spectators, and not if one of its ligands is their like. Any other bond to one counts as another species, and so as another step. Whether such a layer would form, or last at a process's temperature, isn't tested here.", "the_layer_alone_in_rev-vdW-DF2": {"copies_by_their_bonds": {"O to 2 Mo and 1 Si": 14, "O to 2 Si": 2}, "it_rebuilds_the_face": "It moves atoms of the slab by up to about 1.1 Å."}, "known_errors": ["Against 9 binding energies of H, O and small molecules on Ru, Rh and Ir, derived from measurements, the mean absolute error was 0.33 eV (29% of the mean size) in rev-vdW-DF2, 0.49 (43%) in r²SCAN+rVV10, 0.33 (29%) in optB88-vdW and 0.29 (25%) in RPBE. In rev-vdW-DF2, all of them were too strong. RPBE's error is mostly that of NH₃ and two alkanes, which it binds too weakly or not at all. In rev-vdW-DF2, 7 differences between them of over 0.2 eV (0.61 on average) were 25% off, and 100% had the right sign. So rev-vdW-DF2 missed our pass mark (0.2 eV and 25%, with differences under 50% off and 85% right in sign). Trends between faces are barely tested. No measured case had a halogen, a precursor or a large ligand, or was on Mo or a compound.", "In all 26 whole reactions that were checked against tabulated enthalpies (of metal halides, carbonyls and RuO₄), all four methods put the way from the gaseous precursor to the film too far uphill, by a mean 1.6 to 1.9 eV a molecule (47% to 57% of the mean size). Their spread doesn't show this error, and how it's shared among the steps is unknown.", "That check is of clean faces. Among spectators only two values were checked, water's binding among O on Ru and CO's barrier to burning among O on Rh (with 0.44 of a layer, against the measured 0.5), and the mean absolute error was 0.18 eV (20% of the mean size) in rev-vdW-DF2, 0.33 (37%) in r²SCAN+rVV10, 0.18 (21%) in optB88-vdW and 0.27 (30%) in RPBE. These are too few for a pass.", "A lower arrangement may exist. A fragment that is no step's reactant has seldom had such a start.", "Of 161 random states and tops on covered faces, a search twice as long from another seed found one lower by over 0.1 eV for 29 (18%), by 1.12 eV at most, and only a higher one for 25. It found one for 1 of the 2 that had none.", "In 14 random cases with no spin in the narrower cells, VASP's r²SCAN+rVV10 gave the saddles' heights over their two ends within 0.008 eV of this program's on average (1.0% of their mean size), and 0.04 eV at worst."], "search": "The learned potential PET-MAD relaxed 120 starts, and then 64 changes to the lowest. One more had DFT's state on the clean face, held while the spectators settled. Some were set aside, as it bonded to a spectator (62 starts); it broke up (3 starts); one of the slab's atoms left its site (1 start). Another learned potential relaxed the lowest again. DFT relaxed 3 of the proposed structures.", "reaction": "MoO2Cl(g) → MoO2Cl*", "its_energy_eV": {"covered": {"rev-vdW-DF2": -3.79, "r²SCAN+rVV10": -4.41, "optB88-vdW": -3.81, "RPBE": -1.91, "range": "2.50 eV, 72% of their mean size (0.62 eV without RPBE)", "signs": "agree"}, "clean": {"rev-vdW-DF2": -4.31, "r²SCAN+rVV10": -4.52, "optB88-vdW": -4.26, "RPBE": -2.93}}, "rise_from_the_clean_face_eV": {"rev-vdW-DF2": 0.52, "r²SCAN+rVV10": 0.11, "optB88-vdW": 0.45, "RPBE": 1.02, "range": "0.91 eV, 173% of their mean size (0.41 eV without RPBE)", "signs": "agree"}, "in_rev-vdW-DF2": {"bonded": "Mo to 3 Mo and 3 Si; O to 1 Mo and 1 Si; O to 1 Si", "bonded_on_the_clean_face": "Mo to 3 Mo and 2 Si; O to 1 Mo and 1 Si; O to 1 Si", "bonds_to_the_slab_Å": {"Mo1–Si(s)": [2.41, 2.6, 2.84], "Mo1–Mo(s)": [2.79, 2.92, 3.03], "O3–Si(s)": [1.66], "O3–Mo(s)": [2.26], "O4–Si(s)": [1.67]}, "own_bonds_Å": {"Mo1–Cl2": 2.29, "Mo1–O3": 2.05, "Mo1–O4": 1.88}, "bader_charge_e": -1.72, "bader_charges_e": {"Mo1": 1.27, "Cl2": -0.44, "O3": -1.32, "O4": -1.23}, "work_function_eV": {"the_layer_alone": 5.89, "with_it": 6.11}, "to_the_nearest_spectators_Å": ["O4–O(l) 2.73", "O3–O(l) 2.82", "O3–O(l) 2.86"], "structure_Å": "Mo1 0.00 0.00 0.59; Cl2 -0.72 1.50 2.17; O3 -1.88 -0.82 0.66; O4 1.21 -1.23 1.34; Mo(s) -0.72 0.93 -2.09; Mo(s) 1.22 -0.55 -2.13; Mo(s) -1.08 -1.87 -1.17; Si(s) 1.34 1.73 -0.43; Si(s) -2.62 0.10 -0.51; Si(s) 1.20 -2.23 0.02; O(l) 2.58 -3.07 -0.13; O(l) -3.65 1.27 -0.04; O(l) -3.81 -2.92 0.48"}, "doubts": ["Some of these results are doubtful; see the notes after them."], "notes_on_the_results": {"doubts": ["MoO2Cl*, with the layer, moves an atom of the slab by about 1.07 Å, so it doesn't simply lie on the face as that was cut."]}, "run_times": ["a search for a fragment's layers with the learned potential PET-MAD (104 atoms): 3,660 s on 16 vCPUs (AMD EPYC).", "anneals by molecular dynamics, and relaxations with a learned potential, and not DFT (88 atoms): 90 s on one shared H100.", "relaxations with a learned potential, and not DFT, 2 runs (88 to 92 atoms): 1 to 2 s each on one shared H100.", "rev-vdW-DF2 relaxation of a slab in our DFT code, 8 runs (88 to 92 atoms): 62 to 324 s each on 16 vCPUs (AMD EPYC, Intel Xeon).", "rev-vdW-DF2 single point on a slab in our DFT code, with a search for lower electronic states, 3 runs (88 to 92 atoms): 33 to 503 s each on 16 vCPUs (AMD EPYC).", "a search for a fragment's poses with the learned potential PET-MAD (76 atoms): 506 s on 16 vCPUs (AMD EPYC).", "a search for a fragment's poses among spectators with the learned potential PET-MAD (92 atoms): 649 s on 16 vCPUs (Intel Xeon).", "a search for spectators' places around a held fragment with the learned potential PET-MAD (92 atoms): 363 s on 16 vCPUs (Intel Xeon).", "r²SCAN+rVV10 single point on a slab in our DFT code, with a search for lower electronic states, 2 runs (88 to 92 atoms): 220 to 281 s each on 16 vCPUs (AMD EPYC, Intel Xeon).", "optB88-vdW single point on a slab in our DFT code, with a search for lower electronic states, 2 runs (88 to 92 atoms): 63 to 117 s each on 16 vCPUs (AMD EPYC, Intel Xeon).", "RPBE single point on a slab in our DFT code, with a search for lower electronic states, 2 runs (88 to 92 atoms): 64 to 88 s each on 16 vCPUs (AMD EPYC, Intel Xeon).", "rev-vdW-DF2 force constants of an adsorbate by finite differences in our DFT code (92 atoms): 587 s on 16 vCPUs (Intel Xeon)."]}